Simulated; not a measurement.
{"formula": "Hf2NiZn", "space_group": "P4/mmm", "property": "magnetic ground state among collinear orders", "method": {"name": "r²SCAN", "program": "dft", "known_error": "On metals of V to Ni other than oxides and halides in our tests, it told rightly whether a magnet has a net moment or is an antiferromagnet in 82 of 96, made strong magnets' net moments 14% too large on average, and gave moments to 13 of 22 that have no magnetic order. Its competing phases and elements may have used any of our builds. Put on one zero, their energies agreed within 0.13 meV per atom in nine of ten, but about one magnetic run in fifty ended in another state."}, "notes": ["The moments are spins alone, and a site's is that within a sphere whose radius is about 0.4 of its atom's shortest bond.", "The values with spin–orbit coupling rest on a further run, with no atom moved and the spins started along c. All the others leave it out.", "Plain r²SCAN's moments in the antiferromagnetic metals that we tested were about right where the measured ones are large, but 1 to 2 μB too high where those are about 2 μB or less. Plain r²SCAN also gives moments, small or large, to many metals that have no magnetic order."], "caution": "Some of these results are doubtful; see the notes after them.", "values": {"magnetic_order": "antiferromagnetic", "kind_of_order_is_decided_in_this_method": true, "net_moment_μB_per_formula_unit": 0.0, "site_moments_μB": {"Hf": [0.2, -0.2], "Ni": [0.39, -0.39]}, "with_spin_orbit": {"sizes_of_spin_moments_μB": {"Hf": 0.21, "Ni": 0.44}}, "without_it_on_the_same_k_points": {"sizes_of_spin_moments_μB": {"Hf": 0.21, "Ni": 0.45}}, "list_of_orders": [{"order": "the ground state's order (spins opposed in none of the Ni–Ni pairs at 3.23 Å, all of the Hf–Hf pairs at 3.36 Å, all of the Ni–Ni pairs at 6.43 Å and none at 6.46 Å)", "energy_meV_per_magnetic_atom": -5.6}, {"order": "spins opposed in all of the Ni–Ni pairs at 3.23 Å, all at 6.43 Å and none at 6.46 Å (no moment on Hf and 0.5 μB on Ni)", "energy_meV_per_magnetic_atom": -3.0}, {"order": "parallel spins (0.1 μB on Hf and 0.2 μB on Ni)", "energy_meV_per_magnetic_atom": 0}]}, "structure": {"cell": {"a": 3.228, "c": 6.432}, "sites": [["Hf", "2g", 0, 0, 0.2387], ["Ni", "1c", 0.5, 0.5, 0], ["Zn", "1d", 0.5, 0.5, 0.5]], "relaxed_in": "r²SCAN", "starting_structure": "a calculated one from the Alexandria database"}, "ground_state": {"method": "r²SCAN", "program": "dft", "energy_above_hull_meV_per_atom": 90}, "notes_on_the_results": {"notes": ["By their coarse meshes of k-points, the list's energies can be several meV off.", "Spins are parallel out to 3.23 Å, and opposed in all of the Hf–Hf pairs at 3.36 Å and in none at 4.45 Å. The spins form (001) layers 1.5 to 3.4 Å apart, three up and three down. DFT often gives a metal weak moments that the real one lacks, so this one's may not be real.", "This is the lowest state found from seven collinear starts. The list's distances and energies, per Hf or Ni atom, are from rougher runs with fewer k-points, on the structure relaxed from parallel spins. With the full k-points, and relaxed only where that promised a gain, this state lies 4.8 meV per Hf or Ni atom below parallel spins. Relaxing this order promised next to no gain, so its structure is the one to which the parallel start relaxed. The list leaves out further states, from +0.4 up."]}}